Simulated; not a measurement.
{"formula": "Na4Pa3NpN8", "space_group": "R-3m", "property": "effective masses", "method": {"name": "r²SCAN without spin–orbit coupling or phonons, as the bare bands' conductivity masses, averaged over each edge's carriers at 300 K", "program": "The DFT code and BoltzTraP2 26.3.1"}, "notes": ["A carrier's mass is the harmonic mean over directions.", "The distance to the next band is the least at one k-point, among the states within 0.1 eV of the edge.", "The masses are averaged over magnetic domains.", "A density-of-states mass is that of one band with both spins which would hold as many carriers.", "The moments are held in their order, which a real crystal may have lost at 300 K. Another order, even of nearly the same energy, can halve or double a heavy mass.", "The calculated cell is nearly 4 copies of a smaller one. That folds the bands, so the next band can be the same one, brought from another wavevector.", "In reality an actinide's 5f bands are much changed by spin–orbit coupling and by correlation, which are left out, so the figures for any edge that is made of them are only a rough guide.", "The remaining notes are on the crystal's structure and ground state.", "Few compounds of Pa have been made, so a missing competing phase is likelier than usual.", "A partly filled 5f shell has several states in r²SCAN, and a calculation can end in one that is up to 0.1 eV per atom above the lowest, with another gap and another ranking of the magnetic orders.", "The ground state's moments on neptunium are the spins alone, without the orbital moments that spin–orbit coupling brings. The real moments on neptunium, and their order, may be quite different, or they may vanish.", "r²SCAN puts the filled 5f levels of neptunium too high and the empty ones too low, so the real gap may be much wider than r²SCAN's.", "With spin–orbit coupling a gap in r²SCAN is usually too narrow, so it needn't be nearer the real one than the gap without.", "r²SCAN can choose the wrong magnetic order, or give one to a crystal that really has none."], "caution": "Some of these results are doubtful; see the notes after them.", "structure": {"cell": {"a": 7.116, "c": 16.859}, "sites": [["Na", "3a", 0, 0, 0], ["Na", "9e", 0.5, 0, 0], ["Pa", "9d", 0.5, 0, 0.5], ["Np", "3b", 0, 0, 0.5], ["N", "6c", 0, 0, 0.2279], ["N", "18h", 0.1651, 0.8349, 0.5611]], "relaxed_in": "r²SCAN", "starting_structure": "a calculated one from the Alexandria database"}, "values": {"electron_mass_mₑ": 6.4, "electron_masses_by_direction_mₑ": {"in the ab plane": 4.7, "along c": 23}, "electron_density_of_states_mass_mₑ": 6.3, "effective_density_of_conduction_states_at_300_K_per_cm3": 4e+20, "distance_to_the_next_conduction_band_of_its_spin_eV": 0.03, "distance_to_the_conduction_bottom_of_the_other_spin_eV": 0.48, "hole_mass_mₑ": 4.7, "hole_masses_by_direction_mₑ": {"in the ab plane": 4.1, "along c": 6.5}, "hole_density_of_states_mass_mₑ": 2.6, "effective_density_of_valence_states_at_300_K_per_cm3": 1.1e+20, "distance_to_the_next_valence_band_of_its_spin_eV": 0.27, "distance_to_the_valence_top_of_the_other_spin_eV": 0.81}, "ground_state": {"method": "r²SCAN", "program": "dft", "energy_above_hull_meV_per_atom": 19, "magnetic_order": "ferromagnetic", "kind_of_order_is_decided_in_this_method": false}, "notes_on_the_results": {"notes": ["The gap of these bands, 0.92 eV, is well under HSE06's, 2.18, so their edges may be other states than the real ones, or have other shapes.", "The remaining notes are on the crystal's structure and ground state.", "A distortion to a lower symmetry strains the crystal by up to 1.0% and shifts atoms by up to 0.07 Å, which is averaged out in the structure that is given."], "on_the_method": {"known_error": "We have no test on magnets or on bands as narrow as its electrons' and holes', whose masses depend strongly on the functional, and whose real carriers often hop as small polarons."}}, "run_times": {"this_property": ["r²SCAN single point with band energies, 6 runs (16 atoms, 162 k-points, spin-polarised): from 83 s (bands at 14 k-points) to 2.4 min (bands at 320 k-points) on 16 vCPUs (Intel Xeon), summing to 11 min.", "BoltzTraP2, band interpolation and Boltzmann transport (16 atoms, 7 bands, 595 irreducible k-points): 20 s on 4 vCPUs (AMD EPYC).", "Together these used 3.0 vCPU-hours."]}}